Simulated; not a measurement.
{"formula": "MgSe2O7", "space_group": "P-1", "property": "lattice thermal conductivity", "of": {"temperature_K": 600}, "method": {"name": "the phonons' Boltzmann equation with three-phonon, four-phonon and isotope scattering, and wave-like tunnelling between branches, on forces from r²SCAN", "program": "The DFT code, phono3py 4.13 and FourPhonon 1.3, with our own scripts for the force constants", "known_error": "In our tests near 300 K, some in PBEsol, crystals that were too anharmonic for this method or had imaginary modes came out at 0.3 to 4 times the measured value."}, "notes": ["The crystal is taken as perfectly ordered, and any mixing of its elements on one kind of site, as in a solid solution, would usually lower the conductivity, and greatly if their masses differ widely.", "An element's sites are numbered in the order in which the structure lists them.", "Wavevectors q are in the reciprocal axes of the conventional cell.", "The remaining notes are on the crystal's structure and ground state.", "The gap in r²SCAN is typically 20 to 30% too narrow, by our tests."], "caution": "Some of these results are doubtful; see the notes after them.", "values": {"conductivity_W_per_m_K": null}, "structure": {"cell": {"a": 5.083, "b": 7.371, "c": 8.407, "alpha": 92.03, "beta": 93.56, "gamma": 106.75}, "sites": [["Mg", "1a", 0, 0, 0], ["Mg", "1h", 0.5, 0.5, 0.5], ["Se", "2i", 0.0346, 0.6481, 0.2687], ["Se", "2i", 0.3753, 0.7555, 0.8112], ["O", "2i", 0.1179, 0.8316, 0.1636], ["O", "2i", 0.1318, 0.3302, 0.5775], ["O", "2i", 0.1567, 0.876, 0.8171], ["O", "2i", 0.2, 0.5211, 0.8691], ["O", "2i", 0.2925, 0.5649, 0.3031], ["O", "2i", 0.3801, 0.193, 0.0484], ["O", "2i", 0.4604, 0.7313, 0.6313]], "relaxed_in": "r²SCAN", "starting_structure": "a guess, made by putting other elements into another crystal's structure, and relaxing or resizing it with learned potentials"}, "ground_state": {"method": "r²SCAN", "program": "dft", "energy_above_hull_meV_per_atom": 17, "magnetic_order": "none"}, "notes_on_the_results": {"notes": ["The conductivity isn't settled, since the calculation gives its phonons a mean width of 8.6% of their frequencies, which is too wide for the method, whose limit is 8%. That width may be the method's error, since the crystal has stiff bonds, with phonons up to 1023 cm⁻¹, and where such bonds swing, as in a molecular ion, this method can overstate four-phonon scattering. Without four-phonon scattering, whose calculated rates are unsure once they are so high, the mean width would be 4.2%. The fitted force constants give no imaginary phonon.", "The solution itself came to 1.11 W/(m K), as a mean over directions. That and the figures below may be far off, and count as no values. In our tests, crystals that were too anharmonic mostly came out at 0.4 to 0.9 times their measured conductivities, but CuI at 4 times. The force constants were fitted to the forces in 142 randomly displaced supercells, with Born charges found by perturbation theory with r²SCAN.", "By direction, the solution came to 1.35 W/(m K) along a, 1.19 along b and 0.93 along c, and its principal values are 0.87, 0.97 and 1.49. The lowest lies 35° from c.", "The heat capacity is 2.46 MJ/(m³ K). In displacements as large as classical thermal motion's, the cubic forces are 21% of the harmonic ones. The strongest bonds set that figure, which says little of a loosely held atom. Over all the modes, most of which carry little heat, the phonons' widths are on average 8.6% of their frequencies, and would be 4.2% without four-phonon scattering. Four-phonon collisions make 40% of the scattering of those that carry the heat.", "Half of the heat is carried by phonons below 45 cm⁻¹, and nine tenths below 316, in a spectrum that reaches 1023 and whose widest gap runs from 709 to 906. Half is carried by free paths of over 4.2 nm, in modes that hold 0.83% of the heat capacity. Half is carried by phonons that are faster than 2.3 km/s, and half by those that live longer than 1.8 ps. These medians follow whichever modes still carry the heat, so more scattering can raise them.", "By frequency, in steps of 50 cm⁻¹ from zero, the shares of the heat are 52, 21, 6, 2, 4, 3, 3, 3 and 2%, with 4% above 450. By branch, counted from the lowest at each wavevector, the first 6 carry 17, 22, 23, 4, 2 and 2%, and the other 54 together 29%.", "These are the 8 modes with the largest shares of the heat on this mesh of 315 wavevectors, each with its number of equivalent wavevectors, its frequency, speed and lifetime, and their joint share: branch 3 at q = (1/9, 0, 0), ×2, 34 cm⁻¹, 4.7 km/s, 7.8 ps, 4.9%; branch 3 at q = (0, 1/7, 0), ×2, 28 cm⁻¹, 4.3 km/s, 10 ps, 4.6%; branch 3 at q = (1/9, −1/7, 0), ×2, 43 cm⁻¹, 4.6 km/s, 5.4 ps, 3.2%; branch 2 at q = (0, 0, 1/5), ×2, 26 cm⁻¹, 3.4 km/s, 7.4 ps, 2.7%; branch 1 at q = (1/9, −1/7, 0), ×2, 22 cm⁻¹, 2.7 km/s, 12 ps, 2.3%; branch 2 at q = (1/9, 0, 0), ×2, 18 cm⁻¹, 2.9 km/s, 7.8 ps, 1.9%; branch 2 at q = (1/9, −1/7, 0), ×2, 28 cm⁻¹, 3.1 km/s, 5.8 ps, 1.6%; branch 2 at q = (0, 1/7, 0), ×2, 18 cm⁻¹, 2.9 km/s, 6.8 ps, 1.4%. The modes nearest Γ also stand for the longer waves that the mesh misses, so their shares, and those of the lowest frequencies, depend on the mesh. The four-phonon rates are sampled at random, so the lifetime and share of a mode that is scattered mostly that way can be far off.", "It would be 48% higher without four-phonon scattering, the same with one isotope of each element, and the same by relaxation times, which treat every collision as resisting the flow. Tunnelling between modes gives 50% of it, or 0.56 W/(m K), which is left out of the shares of the heat above. Our own correction for the longest sound waves, which phono3py's mesh samples poorly, gives 7% of the conductivity. In grains of 100 nm, whose walls scatter every phonon, it is 1.06 W/(m K), or 95% as much. That includes 0.56 W/(m K) of tunnelling, which was calculated again with the walls' scattering added to the modes' widths. Of the heat in those grains, tunnelling aside, half is carried below 53 cm⁻¹ and nine tenths below 332, and the lowest three branches carry 59%. With tunnelling, the conductivity within such a grain is 1.27 W/(m K) along a, 1.11 along b and 0.91 along c. Tunnelling isn't calculated again for the mean values without four-phonon scattering and with one isotope of each element, but is held at 0.56 W/(m K).", "By the fitted force constants, the lowest optical mode at Γ is 53 cm⁻¹, with 55% of its kinetic energy on Se (33% on Se2 and 21% on Se1) and 45% on O (12% on O3 and 11% on O1); and the lowest mode of the waves that double the cell, at q = (0, 1/2, 1/2), is 26 cm⁻¹, with 44% of its kinetic energy on O, 43% on Se (25% on Se2 and 18% on Se1) and 13% on Mg. Under 40 cm⁻¹ the fit can be off by tens of cm⁻¹, and can hide a weak instability. A mode can be low because its atoms are heavy, so these shares needn't show which atom is held most loosely.", "At 600 K its phonons are strongly damped. Heat then also shifts their frequencies, which is left out, and can change the value by a third or more. The widths and the four-phonon share may be too high, and the conductivity too low, since the crystal has stiff bonds, with phonons up to 1023 cm⁻¹, and where such bonds swing, as in a molecular ion, this method can overstate four-phonon scattering.", "A separate calculation of its harmonic spectrum, by frozen waves, found no imaginary mode at its own wavevectors."]}, "run_times": {"this_property": ["Drawing of randomly displaced supercells: 6 s on 4 vCPUs (AMD EPYC).", "r²SCAN single point, 134 runs: from 6 s (80 atoms, 3 k-points) to 30 s (100 atoms, 6 k-points) on 16 vCPUs, summing to 29 min.", "r²SCAN single point, 12 runs (60 atoms, 4 k-points): 18 to 46 s each on 4 vCPUs (Intel Xeon), summing to 6.7 min.", "r²SCAN DFPT permittivity and Born charges with their ground state (20 atoms, 36 k-points, further k-points of its own for the field's response): 28 s on 16 vCPUs (Intel Xeon).", "phono3py and FourPhonon, phonon Boltzmann transport with three-phonon scattering and randomly sampled four-phonon processes, after a fit of force constants to given forces (20 atoms, 315 three-phonon q-points): 15 min on 16 vCPUs (AMD EPYC).", "Together these used 12 vCPU-hours."]}}